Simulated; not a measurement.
{"material": "Zr(0001) on CaF₂(110) (fluorite structure)", "family": "metal films on oxides and halides", "design": {"metal": "Zr(0001)", "substrate": "CaF2(110)"}, "interface": "Zr(0001) on CaF₂(110) (fluorite structure)", "metal_structure": "hcp", "model": "A clean film on a clean face, at 0 K. It is strained to a common cell with at least six of its atoms to a layer, and never to a smaller one or a multiple of that, even where the two lattices match, so it usually meets the face at many different sites. The work of adhesion is the work to part them, or twice the metal's surface energy if that is less. The contact angle follows from it by the Young–Dupré equation.", "method": "r²SCAN+rVV10 with PAW at 450 eV, in the DFT code. The learned potential PET-MAD searched for the face's reconstruction and the film's placing, and DFT relaxed the lowest that it found, with the ceramic's lower half held and the film's outer layers rigid. There is no dipole correction. Each material's crystal and surface energy, and an insulator's band edges, were calculated once beforehand, and aren't among this design's timed runs.", "check_against_measurements": {"summary": "The work of adhesion was compared with published wetting, mostly read at second hand (Harding 1970, Ogino 1973, Li 1992, Gladkikh 2015, and others). Nearly all is of liquid drops, whose works were divided by 0.78, the median ratio of the liquids' measured tensions to the calculated surface energies. On 46 pairs, changes were 0.73 J/m² off, against 0.84 for predicting none, but changes of substrate alone were no better than predicting none, and Fe, Co and Ni on silica came out about 1 J/m² too low. So the least change is supported only for a change of metal. A single contact angle, fitted to all pairs, does better, at 0.60. Pairs that reacted in the laboratory were left out, though some are allowed here, such as Ti on MgO. The angle was not scored, and the height and the barrier are unchecked. Three pairs that were found later, on Y₂O₃ and BaTiO₃, were missed by 0.4 to 0.6 J/m², and leave those figures nearly as they are. Only 16 of the listed crystals were compared, so the rest are unchecked, as are films of Sb, Bi and compounds.", "properties": {"work of adhesion": {"bar": "missed, with an error in a change of 0.73 J/m² where at most 0.45 was allowed, and 73% of signs right where 80% were needed", "least_change_taken_as_resolved": "0.8 J/m²"}}, "failed": {"a work of adhesion's change between two substrates": "an error in a change of 0.68 J/m², against a bar of 0.45 and 0.60 for predicting no change"}}, "work_of_adhesion_J_per_m2": 0.97, "work_to_part_J_per_m2": 0.97, "work_to_part_before_sides_relax_J_per_m2": 1.68, "work_to_part_by_PET_MAD_J_per_m2": 0.96, "given_back_as_sides_relax_J_per_m2": {"film": 0.28, "ceramic": 0.43}, "contact_angle_degrees": 120, "metal_surface_energy_J_per_m2": 1.95, "ceramic_surface_energy_mean_of_both_faces_J_per_m2": 0.86, "first_layer_above_highest_ceramic_atom_angstrom": 2.44, "first_layer_to_nearest_ceramic_atom": {"Zr–F": {"least_angstrom": 2.09, "mean_angstrom": 3.15, "film_atoms": 12, "film_atoms_near_the_least": 5, "near_means_within_angstrom": 0.35}, "Zr–Ca": {"least_angstrom": 3.39, "mean_angstrom": 3.58, "film_atoms": 12, "film_atoms_near_the_least": 10, "near_means_within_angstrom": 0.35}}, "in_the_top_angstrom_of_a_cell_of_the_bare_face": "2 F and 1 Ca", "area_angstrom2": 103.7, "film_principal_strains": [-0.013, -0.0329], "angle_as_laid_between_film_shortest_in_plane_bond_and_face_shortest_repeat_degrees": 25.2, "k_mesh": [3, 3, 1], "electron_barrier_with_HSE06_edges_eV": 2.85, "ceramic_HSE06_gap_on_its_mesh_eV": 9.53, "barrier_range_over_the_middle_atoms_eV": 0.66, "barrier_definition": "The bulk's HSE06 conduction edge, lined up on the electrostatic potential at the slab's middle atoms, less the slab's r²SCAN+rVV10 Fermi level. The range is the span of those atoms' line-ups. That span is between single sites of a thin, relaxed slab, and isn't the mean's error. In 173 test designs the innermost atoms alone moved the mean by at most about 0.25 eV.", "bulk_HSE06_and_r2SCAN_edges_seconds_on_16_CPUs": 4, "structure_relaxed_by_PET_MAD": {"cell_angstrom": [[-7.66, 5.416, 0.0], [-3.83, -10.832, 0.0], [0.0, 0.0, 29.632]], "elements": ["F", "F", "F", "F", "F", "F", "F", "F", "F", "F", "Ca", "Ca", "Ca", "Ca", "Ca", "F", "F", "F", "F", "F", "F", "F", "F", "F", "F", "Ca", "Ca", "Ca", "Ca", "Ca", "F", "F", "F", "F", "F", "F", "F", "F", "F", "F", "Ca", "Ca", "Ca", "Ca", "Ca", "F", "F", "F", "F", "F", "F", "F", "F", "F", "F", "Ca", "Ca", "Ca", "Ca", "Ca", "F", "F", "F", "F", "F", "F", "F", "F", "F", "F", "Ca", "Ca", "Ca", "Ca", "Ca", "Zr", "Zr", "Zr", "Zr", "Zr", "Zr", "Zr", "Zr", "Zr", "Zr", "Zr", "Zr", "Zr", "Zr", "Zr", "Zr", "Zr", "Zr", "Zr", "Zr", "Zr", "Zr", "Zr", "Zr", "Zr", "Zr", "Zr", "Zr", "Zr", "Zr", "Zr", "Zr", "Zr", "Zr", "Zr", "Zr", "Zr", "Zr", "Zr", "Zr", "Zr", "Zr", "Zr", "Zr", "Zr", "Zr", "Zr", "Zr"], "positions_angstrom": [[-5.745, -1.289, 5.501], [-9.575, -6.705, 5.501], [-1.915, -1.289, 5.501], [-5.745, -6.705, 5.501], [-9.575, -1.289, 5.501], [-5.745, -4.122, 5.5], [-5.745, 1.294, 5.5], [-1.915, -4.122, 5.5], [-1.915, 1.294, 5.5], [-9.575, -4.122, 5.5], [-7.66, -5.414, 5.657], [-7.66, 0.002, 5.657], [-3.83, -5.414, 5.657], [-3.83, 0.002, 5.657], [-3.83, -10.83, 5.657], [-7.66, -4.054, 7.443], [-7.66, 1.362, 7.443], [-3.83, -4.054, 7.443], [-3.83, 1.362, 7.443], [-3.83, -9.47, 7.443], [-7.66, -1.358, 7.443], [-7.66, 4.058, 7.443], [-3.83, -1.358, 7.443], [-7.66, -6.774, 7.443], [-3.83, -6.774, 7.443], [-5.745, -2.706, 7.361], [-5.745, 2.71, 7.361], [-1.915, -2.706, 7.361], [-5.745, -8.123, 7.361], [-9.574, -2.706, 7.361], [-5.745, -1.354, 9.341], [-5.745, 4.062, 9.341], [-1.915, -1.354, 9.341], [-5.745, -6.77, 9.341], [-9.574, -1.354, 9.341], [-5.745, -4.062, 9.341], [-5.745, 1.354, 9.341], [-1.915, -4.062, 9.341], [-1.915, 1.354, 9.341], [-9.574, -4.062, 9.341], [-7.66, -5.416, 9.342], [-7.66, 0.0, 9.342], [-3.83, -5.416, 9.342], [-3.83, 0.0, 9.342], [0.0, 0.0, 9.342], [-7.701, -4.079, 11.353], [-7.744, 1.356, 11.248], [-3.729, -4.049, 11.497], [-3.754, 1.32, 11.271], [-3.857, -9.439, 11.558], [-7.592, -1.38, 11.268], [-7.5, 4.083, 11.366], [-3.926, -1.406, 11.255], [-7.744, -6.799, 11.299], [-3.851, -6.764, 11.236], [-5.756, -2.749, 11.209], [-5.736, 2.629, 11.203], [-1.869, -2.61, 11.236], [-5.766, -8.09, 11.205], [-9.578, -2.632, 11.227], [-5.829, -1.528, 13.351], [-9.482, -6.869, 13.644], [-1.936, -0.947, 12.897], [-5.728, -6.709, 13.059], [-9.578, -1.039, 12.983], [-5.826, -3.984, 13.416], [-5.759, 1.235, 13.047], [-1.059, -3.464, 13.733], [-2.722, 1.684, 13.827], [-9.42, -4.143, 13.637], [-7.591, -5.502, 13.149], [-7.61, 0.011, 13.109], [-3.91, -5.487, 13.24], [-3.969, -0.077, 13.097], [-3.773, -10.909, 13.305], [-9.746, -10.391, 16.453], [-12.351, -8.679, 15.827], [-12.584, -11.734, 16.438], [-13.006, -14.89, 15.857], [-9.361, -7.157, 15.846], [-14.763, -6.722, 16.464], [-15.153, -9.83, 16.628], [-15.422, -13.089, 16.501], [-11.856, -5.446, 16.715], [-9.853, -13.462, 15.335], [-18.108, -11.173, 16.529], [-14.371, -3.568, 15.889], [-8.615, -8.911, 18.793], [-11.183, -7.293, 18.868], [-11.572, -10.307, 18.928], [-11.809, -13.567, 18.679], [-12.381, -16.615, 18.786], [-13.87, -5.28, 18.959], [-14.012, -8.402, 18.92], [-14.418, -11.649, 18.989], [-14.685, -14.708, 19.006], [-16.712, -6.815, 18.751], [-17.007, -9.854, 19.0], [-17.319, -13.031, 18.866], [-9.708, -10.402, 21.563], [-12.262, -8.597, 21.563], [-12.581, -11.756, 21.563], [-12.9, -14.916, 21.563], [-9.389, -7.243, 21.563], [-14.815, -6.791, 21.563], [-15.134, -9.951, 21.563], [-15.453, -13.11, 21.563], [-11.942, -5.437, 21.563], [-10.028, -13.561, 21.563], [-18.006, -11.305, 21.563], [-14.496, -3.632, 21.563], [-8.645, -8.898, 24.132], [-11.198, -7.092, 24.132], [-11.517, -10.252, 24.132], [-11.836, -13.411, 24.132], [-12.155, -16.57, 24.132], [-13.751, -5.287, 24.132], [-14.07, -8.446, 24.132], [-14.389, -11.606, 24.132], [-14.708, -14.765, 24.132], [-16.623, -6.641, 24.132], [-16.942, -9.8, 24.132], [-17.262, -12.96, 24.132]]}, "structure_relaxed_by_DFT": {"cell_angstrom": [[-7.66, 5.416, 0.0], [-3.83, -10.832, 0.0], [0.0, 0.0, 29.632]], "elements": ["F", "F", "F", "F", "F", "F", "F", "F", "F", "F", "Ca", "Ca", "Ca", "Ca", "Ca", "F", "F", "F", "F", "F", "F", "F", "F", "F", "F", "Ca", "Ca", "Ca", "Ca", "Ca", "F", "F", "F", "F", "F", "F", "F", "F", "F", "F", "Ca", "Ca", "Ca", "Ca", "Ca", "F", "F", "F", "F", "F", "F", "F", "F", "F", "F", "Ca", "Ca", "Ca", "Ca", "Ca", "F", "F", "F", "F", "F", "F", "F", "F", "F", "F", "Ca", "Ca", "Ca", "Ca", "Ca", "Zr", "Zr", "Zr", "Zr", "Zr", "Zr", "Zr", "Zr", "Zr", "Zr", "Zr", "Zr", "Zr", "Zr", "Zr", "Zr", "Zr", "Zr", "Zr", "Zr", "Zr", "Zr", "Zr", "Zr", "Zr", "Zr", "Zr", "Zr", "Zr", "Zr", "Zr", "Zr", "Zr", "Zr", "Zr", "Zr", "Zr", "Zr", "Zr", "Zr", "Zr", "Zr", "Zr", "Zr", "Zr", "Zr", "Zr", "Zr"], "positions_angstrom": [[-5.745, -1.289, 5.501], [-9.575, -6.705, 5.501], [-1.915, -1.289, 5.501], [-5.745, -6.705, 5.501], [-9.575, -1.289, 5.501], [-5.745, -4.122, 5.5], [-5.745, 1.294, 5.5], [-1.915, -4.122, 5.5], [-1.915, 1.294, 5.5], [-9.575, -4.122, 5.5], [-7.66, -5.414, 5.657], [-7.66, 0.002, 5.657], [-3.83, -5.414, 5.657], [-3.83, 0.002, 5.657], [-3.83, -10.83, 5.657], [-7.66, -4.054, 7.443], [-7.66, 1.362, 7.443], [-3.83, -4.054, 7.443], [-3.83, 1.362, 7.443], [-3.83, -9.47, 7.443], [-7.66, -1.358, 7.443], [-7.66, 4.058, 7.443], [-3.83, -1.358, 7.443], [-7.66, -6.774, 7.443], [-3.83, -6.774, 7.443], [-5.745, -2.706, 7.361], [-5.745, 2.71, 7.361], [-1.915, -2.706, 7.361], [-5.745, -8.123, 7.361], [-9.574, -2.706, 7.361], [-5.745, -1.354, 9.341], [-5.745, 4.062, 9.341], [-1.915, -1.354, 9.341], [-5.745, -6.77, 9.341], [-9.574, -1.354, 9.341], [-5.745, -4.062, 9.341], [-5.745, 1.354, 9.341], [-1.915, -4.062, 9.341], [-1.915, 1.354, 9.341], [-9.574, -4.062, 9.341], [-7.66, -5.416, 9.342], [-7.66, 0.0, 9.342], [-3.83, -5.416, 9.342], [-3.83, 0.0, 9.342], [0.0, 0.0, 9.342], [-7.705, -4.103, 11.286], [-7.735, 1.343, 11.188], [-3.734, -4.074, 11.419], [-3.78, 1.302, 11.205], [-3.837, -9.476, 11.457], [-7.59, -1.401, 11.228], [-7.478, 4.061, 11.294], [-3.947, -1.437, 11.22], [-7.744, -6.818, 11.238], [-3.86, -6.816, 11.17], [-5.762, -2.764, 11.251], [-5.733, 2.625, 11.245], [-1.861, -2.614, 11.296], [-5.777, -8.133, 11.253], [-9.583, -2.642, 11.28], [-5.859, -1.522, 13.324], [-9.496, -6.875, 13.535], [-1.913, -0.775, 12.652], [-5.723, -6.664, 12.936], [-9.603, -0.982, 12.857], [-5.844, -3.974, 13.304], [-5.77, 1.197, 12.969], [-1.023, -3.343, 13.552], [-2.826, 1.787, 13.658], [-9.411, -4.135, 13.517], [-7.584, -5.516, 13.087], [-7.634, 0.016, 13.071], [-3.926, -5.474, 13.205], [-3.977, -0.086, 13.069], [-3.744, -10.917, 13.231], [-9.764, -10.379, 16.337], [-12.37, -8.611, 15.682], [-12.601, -11.696, 16.359], [-12.998, -14.876, 15.758], [-9.409, -7.16, 15.753], [-14.768, -6.686, 16.348], [-15.136, -9.82, 16.508], [-15.426, -13.102, 16.347], [-11.938, -5.39, 16.577], [-9.875, -13.52, 15.285], [-18.08, -11.169, 16.424], [-14.397, -3.51, 15.739], [-8.607, -8.81, 18.63], [-11.193, -7.269, 18.693], [-11.607, -10.25, 18.762], [-11.805, -13.567, 18.571], [-12.384, -16.607, 18.666], [-13.938, -5.236, 18.811], [-14.002, -8.36, 18.777], [-14.458, -11.645, 18.871], [-14.632, -14.659, 18.83], [-16.736, -6.813, 18.613], [-16.998, -9.819, 18.854], [-17.293, -13.062, 18.726], [-9.695, -10.362, 21.44], [-12.248, -8.556, 21.44], [-12.567, -11.716, 21.44], [-12.886, -14.875, 21.44], [-9.376, -7.202, 21.44], [-14.801, -6.751, 21.44], [-15.121, -9.91, 21.44], [-15.44, -13.07, 21.44], [-11.929, -5.397, 21.44], [-10.014, -13.521, 21.44], [-17.993, -11.264, 21.44], [-14.482, -3.592, 21.44], [-8.631, -8.857, 24.009], [-11.184, -7.052, 24.009], [-11.504, -10.211, 24.009], [-11.823, -13.371, 24.009], [-12.142, -16.53, 24.009], [-13.738, -5.246, 24.009], [-14.057, -8.406, 24.009], [-14.376, -11.565, 24.009], [-14.695, -14.725, 24.009], [-16.61, -6.6, 24.009], [-16.929, -9.76, 24.009], [-17.248, -12.919, 24.009]]}, "notes_on_the_results": {"warnings": ["The ceramic's top, from which the height is taken, is at its highest F, and 0.48 Å above the bare face's. Of the atoms in its outer 1 Å, 6 of 10 F have risen by 0.12 to 0.48 Å, 2 of 5 Ca have risen by 0.18 to 0.21 Å and 4 of 10 F have sunk by 0.21 to 0.53 Å. The rest have kept their heights within 0.1 Å."]}, "run_times": ["search of a film's placings with PET-MAD (123 atoms): 129 s on 16 vCPUs (AMD EPYC).", "r²SCAN+rVV10 relaxation of a slab, 5 runs (48 to 123 atoms): 62 to 1,416 s each on 16 vCPUs (AMD EPYC, Intel Xeon).", "r²SCAN+rVV10 levels of a slab (123 atoms): 134 s on 16 vCPUs (AMD EPYC)."]}